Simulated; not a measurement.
{"step": "cyclo[CH(Si)CHCHCHCH]* → (Cp)* + Si*", "abbreviations": {"Cp": "cyclopentadienyl, C5H5"}, "face": "Ti₅Si₃(0001)", "about": "Part of a network of reactions for the thermal atomic layer deposition of Ti5Si3 on itself. The slab was cut from the crystal at rev-vdW-DF2's lattice (a = 7.444, c = 5.105 Å), and is 7.7 Å thick, with its lowest 53% of atoms held and Si and Ti outermost. In rev-vdW-DF2 it had the lowest surface energy of 13 endings of 3 low-index faces that aren't polar, each in its smallest cell, at chemical potentials midway between those of the film's equilibria with its two neighbouring solids. It's a magnet in rev-vdW-DF2, with up to 0.3 μB on an atom, and the learned potentials that proposed its structures take no spin. In rev-vdW-DF2's tests of this slab with Cl, CO and an adatom, a finer k-mesh than the energies' moved an energy of adsorption by up to 0.005 eV (0.2%), and more held layers by 0.08 eV (3.8%), where the percentages are of those energies' mean size. The moments lie in the slab's held underside, and the calculated crystal has none. They vary by a few μB a cell with the method and the k-mesh, at little cost in energy. r²SCAN+rVV10 would make the clean slab a stronger magnet, and 10 meV an atom lower than without spin, but that state isn't used.", "method": "Plane-wave PAW DFT in our DFT code. rev-vdW-DF2 made the structures and vibrations, from starts that learned potentials proposed, and r²SCAN+rVV10, optB88-vdW and RPBE are single points on those structures. optB88-vdW is close kin to rev-vdW-DF2, so their agreement shows little, and RPBE has no dispersion, so it binds large fragments too weakly. A star marks what is adsorbed. Each fragment is alone in its cell on a clean face, where a film that grows is crowded and rough. Energies are electronic, with no zero-point energy unless they say so. The slab is Ti54Si36, with its lowest 48 atoms held, in a cell of 1.44 nm² by 25 Å, with a dipole correction. Its k-mesh is 2×2 shifted for structures and 3×3 shifted for energies, which are extrapolated from a Gaussian smearing of 0.2 eV. Each energy had a search for lower electronic states. rev-vdW-DF2's also tested for a magnet, and the other methods have spin only where it found one. Wavenumbers are with the slab held still, so by the reduced mass the stretch of a bond to one of its atoms is too low, by up to about half where that atom is much the lighter. Reactants and products are each at their lowest found, and apart, from runs that aren't among those timed here. Atoms count as bonded within 1.22 times the sum of their covalent radii plus 0.1 Å, and hollows of different stacking aren't told apart.", "search": "The learned potential PET-MAD began 18 scans and 40 guesses with the bonds half made, and refined the lowest, which it also tried at 24 other places. Another learned potential climbed from 32 copies of the lowest tops. DFT tried 2 of the lowest paths, and a lower one may exist. Moves between sites and conformers are taken to be faster than the step. One calculator jumped between all these structures, which is the likely cause of any warning on its trajectory's energy.", "known_errors": ["Against 15 barriers of small molecules on Ru, Rh, Ir and NiAl, derived from measurements (three are those of functionals that match molecular beams, one of them RPBE), the mean absolute error was 0.41 eV (46% of the mean size) in rev-vdW-DF2, 0.50 (55%) in r²SCAN+rVV10, 0.35 (39%) in optB88-vdW and 0.16 (18%) in RPBE. On average rev-vdW-DF2 put the 7 from the gas 0.56 eV (77%) too low, the 5 splittings on the surface 0.29 eV (31%) too low and the 3 recombinations 0.28 eV (22%) too high. In rev-vdW-DF2, 29 differences between them of over 0.2 eV (0.87 on average) were 58% off, and 86% had the right sign. So rev-vdW-DF2 missed our pass mark (0.2 eV and 25%, with differences under 50% off and 85% right in sign). RPBE met it. Trends between faces are barely tested. No measured case had a halogen, a precursor or a large ligand, or was on Mo or a silicide.", "A random 162 steps were searched again on PET-MAD alone, about three times as hard and from another seed. In rev-vdW-DF2 its top was over 0.1 eV lower (about 14% of a typical barrier) in 24, and that much higher in 11. Only 10 of the lower ones were converged saddles that lead to the products, and those were at most 0.5 eV lower.", "As a test of the program alone, VASP made r²SCAN+rVV10 single points on the same structures for 1099 steps of smaller fragments without spin. Its barriers differed from our DFT code's by a mean 0.004 eV (0.6% of their mean size), and by at most 0.03."], "outcome": "The top is a saddle that was converged on DFT's forces, with a negative curvature along its mode. DFT relaxations from its two sides gave the structures before and after it. Those could stop at 0.05 eV/Å, so either may be a shelf and no true minimum.", "top_above_the_reactants_eV": {"rev-vdW-DF2": 0.05, "r²SCAN+rVV10": 0.08, "optB88-vdW": 0.05, "RPBE": 0.03, "range": "0.05 eV, of values near zero (0.03 eV without RPBE)"}, "reaction_energy_eV": {"rev-vdW-DF2": -1.2, "r²SCAN+rVV10": -1.19, "optB88-vdW": -1.22, "RPBE": -1.15, "range": "0.07 eV, 6% of their mean size (0.03 eV without RPBE)", "signs": "agree"}, "rates": {"about": "By transition-state theory, at kT/h over the highest in free energy of the top and the two sides, with no tunnelling, diffusion or count of equivalent paths. Where two fragments meet, a constant is per site, and is to be multiplied by both coverages. The adsorbate's atoms vibrate harmonically on a rigid slab, with imaginary modes and those under 50 cm⁻¹ raised to that, which understates the entropy of what is loosely bound.", "°C": [200, 300, 400], "forward": {"rev-vdW-DF2_zero_point_change_to_the_top_eV": -0.02, "rev-vdW-DF2_prefactor_over_the_top_at_300_°C_per_s": "8.5e+12", "log10_rate_constant_per_s": {"rev-vdW-DF2": [12.6, 12.7, 12.8], "r²SCAN+rVV10": [12.3, 12.4, 12.5], "optB88-vdW": [12.6, 12.7, 12.8], "RPBE": [12.9, 12.9, 13.0], "range": [0.6, 0.5, 0.5], "range_without_RPBE": [0.3, 0.3, 0.3]}}, "backward": {"rev-vdW-DF2_zero_point_change_to_the_top_eV": -0.09, "rev-vdW-DF2_prefactor_over_the_top_at_300_°C_per_s": "7.4e+12", "log10_rate_constant_per_s": {"rev-vdW-DF2": [0.5, 2.7, 4.3], "r²SCAN+rVV10": [0.3, 2.5, 4.1], "optB88-vdW": [0.3, 2.5, 4.1], "RPBE": [1.3, 3.4, 4.8], "range": [1.0, 0.9, 0.7], "range_without_RPBE": [0.2, 0.2, 0.2]}}}, "in_rev-vdW-DF2": {"apart": {"cyclo[CH(Si)CHCHCHCH]*": "Si to 1 Si and 3 Ti; C to 1 Ti (×2); C to 3 Ti; H to 1 Ti", "(Cp)*": "C to 2 Ti (×2); C to 1 Ti (×3)", "Si*": "Si to 1 Si and 3 Ti"}, "along_the_path": {"before": {"eV_against_the_top_on_the_structures_mesh": -0.04, "parting_Si1–C2_Å": 2.07, "bonded": "Si to 1 Si and 3 Ti; C to 1 Ti (×2); C to 3 Ti; H to 1 Ti"}, "top": {"eV_against_the_top_on_the_structures_mesh": 0.0, "parting_Si1–C2_Å": 2.34, "bonded": "Si to 2 Si and 2 Ti; C to 1 Ti (×2); C to 3 Ti; H to 1 Ti"}, "after": {"eV_against_the_top_on_the_structures_mesh": -0.45, "parting_Si1–C2_Å": 3.46, "bonded": "Si to 2 Si and 2 Ti; C to 1 Ti (×2); C to 2 Ti"}}, "at_the_top": {"bonds_to_the_slab_Å": {"Si1–Si(s)": [2.37, 2.79], "Si1–Ti(s)": [2.62, 2.67], "C4–Ti(s)": [2.18], "C6–Ti(s)": [2.41, 2.46, 2.47], "H7–Ti(s)": [2.11], "C8–Ti(s)": [2.28]}, "own_bonds_Å": {"Si1–C2": 2.34, "C2–C4": 1.46, "C4–C6": 1.5, "C6–C8": 1.49, "C2–C10": 1.45, "C8–C10": 1.39}, "bader_charge_e": -1.06, "bader_charges_e": {"Si1": -0.08, "C2": -0.2, "C4": -0.26, "C6": -0.43, "C8": -0.23, "C10": -0.03}, "work_function_eV": {"clean": 4.54, "with_it": 4.19}, "d_band_centre_of_the_bonded_atoms_when_clean_eV": 1.0, "moment_of_the_cell_μB": {"clean": 2.07, "with_it": 2.66}, "largest_move_of_a_slab_atom_Å": 0.34, "wavenumbers_cm-1": "152i 118 124 139 163 197 270 281 296 504 552 619 646 725 766 803 864 880 886 995 1010 1046 1054 1116 1224 1271 1326 1408 2634 3020 3056 3071 3109", "structure_Å": "Si1 0.00 0.00 1.30; C2 -0.51 -1.81 2.68; H3 0.07 -1.40 3.50; C4 -0.12 -3.07 2.04; H5 0.76 -3.62 2.39; C6 -1.35 -3.78 1.60; H7 -1.37 -4.88 1.86; C8 -2.46 -2.98 2.18; H9 -3.49 -3.34 2.31; C10 -1.95 -1.82 2.76; H11 -2.56 -1.03 3.20; Ti(s) 0.79 -0.10 -1.20; Ti(s) -1.46 1.77 -0.06; Si(s) -1.51 -0.83 -0.32; Si(s) 1.04 2.22 -0.02; Ti(s) 0.08 -2.89 -0.13; Ti(s) -1.43 -5.49 -0.17; Ti(s) -2.97 -2.89 -0.04"}}, "doubts": ["Some of these results are doubtful; see the notes after them."], "notes_on_the_results": {"doubts": ["cyclo[CH(Si)CHCHCHCH]* has no spin in r²SCAN+rVV10, which would make the slab a stronger magnet. Its energy includes rev-vdW-DF2's change with spin less the clean slab's, of -0.02 eV.", "cyclo[CH(Si)CHCHCHCH]* had the program's warning on its electronic state: unconfirmed state.", "(Cp)* has no spin in r²SCAN+rVV10, which would make the slab a stronger magnet. Its energy includes rev-vdW-DF2's change with spin less the clean slab's, of -0.02 eV.", "(Cp)* had the program's warning on its electronic state: unconfirmed state.", "Si* has no spin in r²SCAN+rVV10, which would make the slab a stronger magnet. Its energy includes rev-vdW-DF2's change with spin less the clean slab's, of -0.01 eV.", "Si* had the program's warning on its electronic state: unconfirmed state.", "The top has no spin in r²SCAN+rVV10, which would make the slab a stronger magnet. Its energy includes rev-vdW-DF2's change with spin less the clean slab's, of -0.02 eV.", "The top had the program's warning on its electronic state: unconfirmed state."]}, "run_times": ["a search for a fragment's poses with the learned potential PET-MAD (101 atoms): 892 s on 16 vCPUs (Intel Xeon).", "a search for a step's saddles with the learned potential PET-MAD (101 atoms): 1,148 s on 16 vCPUs (Intel Xeon).", "rev-vdW-DF2 search for a saddle and its ends in our DFT code, with the learned potential PET-MAD choosing the steps (101 atoms): 3,539 s on 16 vCPUs (AMD EPYC).", "rev-vdW-DF2 relaxation of a slab in our DFT code (90 atoms): 360 s on 16 vCPUs (AMD EPYC).", "rev-vdW-DF2 single point on a slab in our DFT code, with a search for lower electronic states, 4 runs (90 to 101 atoms): 38 to 9,352 s each on 16 vCPUs (AMD EPYC, Intel Xeon).", "r²SCAN+rVV10 single point on a slab in our DFT code, with a search for lower electronic states, 2 runs (90 to 101 atoms): 258 to 334 s each on 16 vCPUs (Intel Xeon).", "optB88-vdW single point on a slab in our DFT code, with a search for lower electronic states (90 atoms): 889 s on 16 vCPUs (AMD EPYC).", "RPBE single point on a slab in our DFT code, with a search for lower electronic states (90 atoms): 1,175 s on 16 vCPUs (AMD EPYC).", "searches for saddles and their ends with a learned potential, and not DFT (101 atoms): 31 s on one shared H100.", "rev-vdW-DF2 single point on a slab in our DFT code, with a search for lower electronic states (101 atoms): 2,285 s on 32 vCPUs (Intel Xeon).", "optB88-vdW single point on a slab in our DFT code, with a search for lower electronic states (101 atoms): 602 s on 32 vCPUs (AMD EPYC).", "RPBE single point on a slab in our DFT code, with a search for lower electronic states (101 atoms): 472 s on 32 vCPUs (AMD EPYC).", "rev-vdW-DF2 force constants of an adsorbate by finite differences in our DFT code, 2 runs (101 atoms): 1,270 to 1,817 s each on 16 vCPUs (AMD EPYC, Intel Xeon)."]}